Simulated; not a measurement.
{"formula": "YCoGa", "space_group": "C2/m", "property": "Bader charges", "method": {"name": "r²SCAN, with Bader's analysis of the density", "program": "our DFT code", "known_error": "In our tests on over 100 crystals, our DFT code's and VASP's mean charges of an element differed by 0.01 e in the median, and by about 0.3 e at most, in perchlorates, where our DFT code's match a calculation with all the electrons."}, "notes": ["A Bader charge is not an oxidation state: in a salt it's usually smaller, and in an alloy it also counts how the atoms share the space.", "Our own script averages the atoms' charges, and gives any maximum of the density on a bond between two like atoms of a non-metal or metalloid to those atoms.", "Electrons between the atoms, as in an electride, count as an atom's unless the density has a maximum there.", "The remaining notes are on the crystal's structure and ground state.", "r²SCAN puts the magnetic metals Cr, Fe and Co too low in energy beside many of their compounds, so one that has been made can seem unstable, most of all where that element is among its competing phases.", "r²SCAN can give a metal moments that are too large, or that the real one lacks, and can choose the wrong order."], "caution": "The crystal's structure or ground state is in some doubt; see the notes after the results.", "structure": {"cell": {"a": 11.682, "b": 4.035, "c": 4.943, "beta": 104.69}, "sites": [["Y", "4i", 0.1156, 0, 0.3207], ["Co", "4i", 0.2121, 0, 0.8935], ["Ga", "4i", 0.4108, 0, 0.2046]], "relaxed_in": "r²SCAN", "starting_structure": "a calculated one from the Alexandria database"}, "values": {"mean_charges_e": {"Y": 1.57, "Co": -0.82, "Ga": -0.75}, "mean_basin_volumes_Å3": {"Y": 16.6, "Co": 17.5, "Ga": 22.2}}, "ground_state": {"method": "r²SCAN", "program": "our DFT code", "energy_above_hull_meV_per_atom": 94, "magnetic_order": "antiferromagnetic"}, "notes_on_the_results": {"notes": ["The remaining notes are on the crystal's structure and ground state.", "Another structure of this formula, one from the Materials Project in space group Pnma, lies 42 meV per atom below the crystal."]}, "run_times": {"this_property": ["Our DFT code, r²SCAN single point with Bader charges (12 atoms, 400 k-points, spin-polarised): 51 s on 16 vCPUs (AMD EPYC)."]}}